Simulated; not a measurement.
{"formula": "LaPtAg2", "space_group": "Cmcm", "property": "Bader charges", "method": {"name": "r²SCAN, with Bader's analysis of the density", "program": "our DFT code", "known_error": "In our tests on over 100 crystals, our DFT code's and VASP's mean charges of an element differed by 0.01 e in the median, and by about 0.3 e at most, in perchlorates, where our DFT code's match a calculation with all the electrons."}, "notes": ["A Bader charge is not an oxidation state: in a salt it's usually smaller, and in an alloy it also counts how the atoms share the space.", "Our own script averages the atoms' charges, and gives any maximum of the density on a bond between two like atoms of a non-metal or metalloid to those atoms.", "Electrons between the atoms, as in an electride, count as an atom's unless the density has a maximum there.", "The values leave out spin–orbit coupling."], "structure": {"cell": {"a": 4.465, "b": 9.999, "c": 7.792}, "sites": [["La", "4c", 0, 0.0768, 0.25], ["Pt", "4c", 0, 0.786, 0.25], ["Ag", "8f", 0, 0.3656, 0.0557]], "relaxed_in": "r²SCAN", "starting_structure": "a calculated one from the Alexandria database"}, "values": {"mean_charges_e": {"La": 1.62, "Pt": -1.01, "Ag": -0.3}, "mean_basin_volumes_Å3": {"La": 21.6, "Pt": 23.4, "Ag": 21.0}}, "ground_state": {"method": "r²SCAN", "program": "our DFT code", "energy_above_hull_meV_per_atom": 77, "magnetic_order": "none"}, "run_times": {"this_property": ["Our DFT code, r²SCAN single point with Bader charges (8 atoms, 540 k-points): 25 s on 4 vCPUs (AMD EPYC)."]}}